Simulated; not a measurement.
{"defect": "Al in place of Hf", "place": "5.2 Å from the electrode's outer plane at interface 1, in the monoclinic HfO₂", "stack": "monoclinic HfO₂(001) between Ti₃AlC(001) electrodes", "series": ["Al in place of the oxide's cation, in a stack of monoclinic HfO₂(001) between Ti₃AlC(001) electrodes, by its depth"], "model": "The clean cell has 276 atoms and an area of 132 Å², with sides of 11.5 and 11.6 Å. It repeats the electrode and the oxide with no vacuum, so it's a shorted capacitor with two interfaces, whose outer planes of metal are 18.8 Å apart. The electrode is 5 atomic planes of cubic antiperovskite Ti₃AlC(001), ending in its planes of Ti and Al, as a stand-in for TiAlC. It's strained by −1.7% and −3.0% in the plane, to fit the oxide, which has r²SCAN's lattice. The oxide has its exact formula, with no further oxygen for the electrode. From interface 1 to 2, its planes of 10 cations have 10, 20, 20, 20, 20, 20 and 10 O atoms before, between and after them. The learned potential PET-MAD annealed its faces from 2200 K, with springs that kept the electrode whole and the layers from mixing. r²SCAN took the lowest of 2 such stacks, tried 14 local disturbances on it (none of the last round lowered it by over 0.06 eV), and relaxed its atoms and period. It is one model, and a real interface has many structures.", "method": "Plane-wave PAW DFT, with waves that fade out about a cutoff of 510 eV and end at 561, a shifted 2×2×1 k-mesh and 0.2 eV of Gaussian smearing, extrapolated to none. The meta-GGA r²SCAN and the screened hybrid HSE06 each relaxed all the atoms, and the meta-GGA LAK is a single point on r²SCAN's structures. Each functional's last run had a search for lower electronic states, and a free spin unless a note says otherwise. A hybrid gives the oxide the widest gap of these, and is the least suited to the metal. The learned potential PET-MAD relaxed 13 starts at this site. r²SCAN relaxed 3 of the resulting forms, and then the lowest with its ions moved as for a higher and a lower charge. HSE06 began from r²SCAN's lowest, from any near rival of another charge, and with those moves if a level lay near the Fermi level. Before r²SCAN's lowest form was chosen, another learned potential relaxed 64 distortions of the best so far, and r²SCAN relaxed 2 of the new forms that it gave. The lattice is the clean stack's. Every formation energy includes r²SCAN's step to a 4×4×1 mesh, which is +0.00 eV. The oxide's band edges are its bulk's in the same functional, lined up by the potential at its inner atoms. The cell is neutral, so any charge on the defect comes from the electrodes, whose Fermi level sets it. Every value is for this cell's 7.5 × 10¹³ defects per cm², with no correction to a lone defect. Inside the oxide that density favours smaller charges, lowers a positive defect's levels and raises a negative one's. No value has vibrations or temperature.", "known_errors": "Against 10 measured barriers for electrons, in stacks with stoichiometric interfaces, HSE06 was 1.34 eV off on average (42% of their size), mostly too low. That failed our check, as it did no better between like cases than predicting no change. Against 8 measured barriers for electrons, in stacks with oxidised interfaces, HSE06 was 0.80 eV off on average (25% of their size), mostly too low. That failed our check, as it did no better between like cases than predicting no change. A defect's shift of the barrier had the measured sign in 9 of 9 cases in HSE06, as a median over sites, though 7 of those medians were under 0.1 eV. No formation energy or size of a shift was checked. Where this model's barriers differ from a real gate's, a defect inside the oxide can take another charge there, and its energy differs by about its charge times that. In r²SCAN, doubling the cell's area (at one k-point) lowered the formation energies of charged defects inside the oxide by 0.07 to 0.21 eV in HfO₂ (four cases, averaging 3.5% of their mean size) and by 0.4 to 0.5 eV in SiO₂ (three, 23%). It moved two in amorphous Al₂O₃ by −0.1 and +0.7 eV, the second of which had rebuilt the small cell's glass, and two at an interface by up to 0.06 eV. A harder search, from other random starts, agreed within 0.02 eV in 22 of 23 sampled cases, and lowered one O vacancy in a glass by 1.4 eV (23%). Both used only PET-MAD. Further starts from another learned potential lowered 5 of 50 cases by over 0.1 eV, by a median of 0.4 eV (19%) and up to 4.8, and the method says whether this case had those. No search annealed, so a lower form can still be missed, above all in a glass.", "notes": ["With a free spin HSE06 makes a false magnet of this electrode (0.12 μB on its average atom), so its values here have no spin."], "conventions": "A formation energy exchanges atoms with fcc Al and hcp Hf. A solid element has its r²SCAN structure and no spin, and a hybrid's energy for a metal is a doubtful zero. Edges and peaks count from the Fermi level, and the near atoms' places from the defect, with z rising through the oxide from interface 1 to 2. The barrier runs from the Fermi level to the oxide's conduction edge, and HSE06's is for its own relaxed stack. The bands' shift fades towards a far electrode because the two are shorted. A peak is one in the density of Kohn–Sham states on the oxide's atoms near the defect, between −5 and +2.8 eV, and isn't a charge transition level. An orbital of both spins that lay wholly on those atoms would count as two states. The defect's charge state counts from the clean site, and is inferred from the count of electrons, the spin and the electrode's gain of Bader electrons, where those agree. Other charge states are given if they were found within 0.7 eV in r²SCAN, or 0.35 in HSE06. The electrode's gain is a tenth to four fifths of the charge, since the oxide's polarisation offsets part of it, and its outer layer can take part.", "the_site_in_the_clean_stack_in_r²SCAN": [{"atom": "Hf140", "bonds_angstrom": ["O 2.02", "O 2.08", "O 2.08", "O 2.11", "O 2.16", "O 2.28", "O 2.33"], "bader_charge": 2.72}], "formation_energy_eV": {"HSE06": 1.37, "LAK": 1.36, "r²SCAN": 1.41}, "inferred_charge_state": {"HSE06": "−1", "LAK": "−1", "r²SCAN": "−1"}, "electron_barrier_of_the_clean_interface_eV": {"HSE06": 0.84, "LAK": 0.69, "r²SCAN": 0.57}, "agreement_of_the_functionals": {"formation_energy": "the same sign in all, with a spread of 0.05 eV, or 4% of its mean size"}, "relaxed_structure": {"HSE06": {"bonds_angstrom": {"Al277": {"O150": 1.85, "O134": 1.87, "O131": 1.91, "O155": 1.97, "O120": 2.0}}, "largest_move_of_a_host_atom_angstrom": {"within 5 Å": 0.36, "beyond": 0.11}, "near_atoms_angstrom": {"Al277": [0.0, 0.0, 0.0], "O150": [0.28, -1.59, 0.9], "O134": [1.75, 0.53, -0.41], "O131": [-1.79, -0.27, -0.62], "O155": [-0.24, 1.51, 1.24], "O120": [0.32, -1.04, -1.68], "O125": [-0.56, 2.09, -1.43], "O161": [-1.9, -0.48, 1.96], "Hf111": [-1.41, -1.66, -2.24], "Hf114": [2.16, -0.45, -2.21], "Hf170": [-0.78, -2.02, 2.68], "O164": [2.47, 0.77, 2.31], "Hf145": [-1.03, 3.3, 0.38], "Hf146": [-3.29, -1.17, 0.52], "Hf176": [-1.62, 1.24, 3.03], "Hf144": [1.18, -3.43, 0.44], "O129": [2.48, -2.52, -0.99]}}, "r²SCAN": {"bonds_angstrom": {"Al277": {"O150": 1.87, "O134": 1.87, "O131": 1.92, "O155": 1.97, "O120": 1.98}}, "largest_move_of_a_host_atom_angstrom": {"within 5 Å": 0.36, "beyond": 0.11}}}, "other_minima_without_the_electronic_search": {"HSE06": [{"eV_higher": 0.05, "bonded_to": "four O"}, {"eV_higher": 0.54, "bonded_to": "four O"}], "r²SCAN": [{"eV_higher": 0.07, "bonded_to": "four O"}, {"eV_higher": 0.63, "bonded_to": "four O"}, {"eV_higher": 1.04, "bonded_to": "four O"}]}, "electrons": {"HSE06": {"oxide_edges_nearest_the_defect_in_the_clean_stack_eV": {"valence": -4.84, "conduction": 0.84}, "those_edges_as_the_layer_of_defects_shifts_them_eV": {"valence": -4.68, "conduction": 1.0}, "peaks_that_it_adds_in_that_gap": "none found", "bader_electrons_gained_by_the_electrode": -0.1, "bader_charges": {"Al277": 2.58, "O150": -1.48, "O134": -1.46, "O131": -1.47, "O155": -1.49, "O120": -1.43}, "their_changes_from_the_clean_stack": {"O150": -0.12, "O134": -0.09, "O131": -0.09, "O155": -0.08, "O120": -0.06}, "shift_of_the_oxide's_bands_eV_by_distance_from_that_interface": {"4 Å": 0.14, "7 Å": 0.19, "10 Å": 0.17, "13 Å": 0.11, "15 Å": 0.05}}, "LAK": {"oxide_edges_nearest_the_defect_in_the_clean_stack_eV": {"valence": -4.11, "conduction": 0.69}, "those_edges_as_the_layer_of_defects_shifts_them_eV": {"valence": -3.94, "conduction": 0.86}, "peaks_that_it_adds_in_that_gap": "none found", "bader_electrons_gained_by_the_electrode": -0.16, "bader_charges": {"Al277": 2.6, "O150": -1.48, "O134": -1.46, "O131": -1.48, "O155": -1.49, "O120": -1.43}, "their_changes_from_the_clean_stack": {"O150": -0.12, "O134": -0.09, "O131": -0.09, "O155": -0.08, "O120": -0.06}, "spin_on_the_near_atoms_muB": 0.0, "shift_of_the_oxide's_bands_eV_by_distance_from_that_interface": {"4 Å": 0.16, "7 Å": 0.2, "10 Å": 0.18, "13 Å": 0.12, "15 Å": 0.07}}, "r²SCAN": {"oxide_edges_nearest_the_defect_in_the_clean_stack_eV": {"valence": -4.01, "conduction": 0.57}, "those_edges_as_the_layer_of_defects_shifts_them_eV": {"valence": -3.86, "conduction": 0.72}, "peaks_that_it_adds_in_that_gap": "none found", "bader_electrons_gained_by_the_electrode": -0.13, "bader_charges": {"Al277": 2.6, "O150": -1.46, "O134": -1.44, "O131": -1.46, "O155": -1.48, "O120": -1.41}, "their_changes_from_the_clean_stack": {"O150": -0.12, "O134": -0.1, "O131": -0.1, "O155": -0.09, "O120": -0.07}, "spin_on_the_near_atoms_muB": 0.0, "shift_of_the_oxide's_bands_eV_by_distance_from_that_interface": {"4 Å": 0.15, "7 Å": 0.19, "10 Å": 0.17, "13 Å": 0.11, "15 Å": 0.06}}}, "run_times": ["search of the defect's forms with the learned potential PET-MAD (276 atoms): 207 s on 16 vCPUs (AMD EPYC).", "relaxation with r²SCAN (276 atoms): 187 s on 16 vCPUs (AMD EPYC).", "single point with r²SCAN, 5 runs (276 atoms): 1,720 to 4,705 s each on 32 vCPUs (AMD EPYC, AMD EPYC 9755).", "relaxation with r²SCAN, 8 runs (276 atoms): 843 to 2,015 s each on 32 vCPUs (AMD EPYC, AMD EPYC 9755, Intel Xeon).", "relaxations with a learned potential, and not DFT (276 atoms): 9 s on one shared H100.", "single point with r²SCAN (276 atoms): 109 s on one H200.", "run in the DFT code that needed a larger machine (276 atoms): 1,860 s on 60 vCPUs (AMD EPYC).", "single point with r²SCAN (276 atoms): 4,823 s on 60 vCPUs (Intel Xeon).", "single point with HSE06, 3 runs (276 atoms): 100 to 821 s each on one H200.", "relaxation with HSE06 (276 atoms): 51 s on one H200.", "relaxation with HSE06, 3 runs (276 atoms): 1,875 to 2,921 s each on 32 vCPUs (AMD EPYC 9755).", "run in the DFT code that needed a larger machine, 2 runs (276 atoms): 1,368 to 4,999 s each on 32 vCPUs (AMD EPYC, Intel Xeon).", "single point with HSE06, 2 runs (276 atoms): 3,537 to 3,698 s each on 60 vCPUs (Intel Xeon).", "single point with LAK, 4 runs (276 atoms): 1,757 to 4,855 s each on 32 vCPUs (AMD EPYC, AMD EPYC 9755)."]}